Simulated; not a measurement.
{"formula": "V5Mo4Au", "space_group": "P4/mmm", "property": "Bader charges", "method": {"name": "r²SCAN, with Bader's analysis of the density", "program": "our DFT code", "known_error": "In our tests on over 100 crystals, our DFT code's and VASP's mean charges of an element differed by 0.01 e in the median, and by about 0.3 e at most, in perchlorates, where our DFT code's match a calculation with all the electrons."}, "notes": ["Sites are numbered by element in the order of the structure's list, and are given only where an element's atoms differ by 0.05 e or more.", "A Bader charge is not an oxidation state: in a salt it's usually smaller, and in an alloy it also counts how the atoms share the space.", "Our own script averages the atoms' charges, and gives any maximum of the density on a bond between two like atoms of a non-metal or metalloid to those atoms.", "Electrons between the atoms, as in an electride, count as an atom's unless the density has a maximum there.", "The values leave out spin–orbit coupling.", "The remaining notes are on the crystal's structure and ground state.", "r²SCAN can give a metal moments that are too large, or that the real one lacks, and can choose the wrong order."], "caution": "The crystal's structure or ground state is in some doubt; see the notes after the results.", "values": {"mean_charges_e": {"V": 0.74, "Mo": -0.62, "Au": -1.19}, "charges_of_unlike_sites_e": {"V1": 0.65, "V2": 0.67, "V3": 0.84, "Mo1": -0.65, "Mo2": -0.59}, "mean_basin_volumes_Å3": {"V": 10.8, "Mo": 17.9, "Au": 21.1}}, "structure": {"cell": {"a": 3.09, "c": 15.328}, "sites": [["V", "1a", 0, 0, 0], ["V", "2g", 0, 0, 0.1978], ["V", "2g", 0, 0, 0.3889], ["Mo", "2h", 0.5, 0.5, 0.099], ["Mo", "2h", 0.5, 0.5, 0.2978], ["Au", "1d", 0.5, 0.5, 0.5]], "relaxed_in": "r²SCAN", "starting_structure": "a calculated one from the Alexandria database"}, "ground_state": {"method": "r²SCAN", "program": "our DFT code", "energy_above_hull_meV_per_atom": 34, "magnetic_order": "ferromagnetic", "kind_of_order_is_decided_in_this_method": false}, "notes_on_the_results": {"notes": ["The remaining notes are on the crystal's structure and ground state.", "The magnetic order is undecided, since the lowest states are too close to rank with confidence."]}, "run_times": {"this_property": ["Our DFT code, r²SCAN single point with Bader charges (10 atoms, 576 k-points, spin-polarised): 88 s on 4 vCPUs (AMD EPYC)."]}}